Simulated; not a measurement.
{"formula": "PdPt5Te12", "space_group": "C2/m", "property": "electric field gradients and quadrupole couplings", "method": {"name": "r²SCAN+rVV10", "program": "our DFT code", "known_error": "These runs use's own PAW data, which differ from the ground state's."}, "notes": ["The gradients are for atoms at rest. Vzz is the tensor's principal value of largest size. A coupling is the size of eQVzz/h, for the isotope's tabulated quadrupole moment Q (Stone, IAEA, INDC(NDS)-0833, 2021). A site's number counts its element's sites in the structure's order.", "Spin–orbit coupling is left out, which can move the gradients at and beside Pt and Te. In our tests it moved some heavy elements' by next to nothing, and Bi's in Bi₂Se₃ by over half.", "At Pd, Te1, Te2, Te3 and Te4, a coarser mesh of k-points may change the gradient by up to a quarter, or by 0.04 × 10²¹ V/m² where it is small."], "structure": {"cell": {"a": 6.926, "b": 11.992, "c": 11.566, "beta": 101.45}, "sites": [["Pd", "2a", 0, 0, 0], ["Pt", "2d", 0, 0.5, 0.5], ["Pt", "4g", 0, 0.3334, 0], ["Pt", "4h", 0, 0.1666, 0.5], ["Te", "4i", 0.1271, 0, 0.3788], ["Te", "4i", 0.2943, 0, 0.8772], ["Te", "8j", 0.126, 0.3331, 0.3777], ["Te", "8j", 0.2082, 0.1676, 0.123]], "relaxed_in": "r²SCAN+rVV10", "starting_structure": "a calculated one from the Alexandria database"}, "values": {"sites": {"Pd": {"Vzz_1e21_V_per_m2": 2.67, "asymmetry": 0.08, "isotope": "105Pd", "quadrupole_coupling_size_MHz": 42.6, "highest_NQR_line_MHz": 12.8}, "Pt1": {"Vzz_1e21_V_per_m2": 8.53, "asymmetry": 0.1, "Vzz_axis": "at 62° to its shortest bond (to Te)"}, "Pt2": {"Vzz_1e21_V_per_m2": 8.54, "asymmetry": 0.01, "Vzz_axis": "at 59° to its shortest bond (to Te)"}, "Pt3": {"Vzz_1e21_V_per_m2": 8.52, "asymmetry": 0.06, "Vzz_axis": "at 60° to its shortest bond (to Te)"}, "Te1": {"Vzz_1e21_V_per_m2": -4.09, "asymmetry": 0.03}, "Te2": {"Vzz_1e21_V_per_m2": -6.65, "asymmetry": 0.42}, "Te3": {"Vzz_1e21_V_per_m2": -2.87, "asymmetry": 0.02}, "Te4": {"Vzz_1e21_V_per_m2": -6.53, "asymmetry": 0.38}}}, "ground_state": {"method": "r²SCAN+rVV10", "program": "our DFT code", "energy_above_hull_meV_per_atom": 16, "magnetic_order": "none"}, "notes_on_the_results": {"notes": ["By Löwdin's projections in our DFT code, Pt1's d orbitals hold 8.90 electrons, and dxy + dx²−y² − (dxz + dyz)/2 − dz² is −0.04, with z along the axis of Vzz; Pt2's d orbitals hold 8.90 electrons, and dxy + dx²−y² − (dxz + dyz)/2 − dz² is −0.02, with z along the axis of Vzz; Pt3's d orbitals hold 8.90 electrons, and dxy + dx²−y² − (dxz + dyz)/2 − dz² is −0.04, with z along the axis of Vzz. These counts move charge from anions to cations, so they compare only between sites with like neighbours, and to about 0.03 electron. A positive imbalance makes Vzz more positive, but uneven p orbitals, which aren't counted, often outweigh it.", "The gradient at Pd, Pt1, Pt2 and Pt3 is what is left of large parts that cancel. In our repeats of gradients over 0.3 × 10²¹ V/m² that passed our other checks, our DFT code's and VASP's sizes differed by over a quarter at 3 of 36 sites of Pd.", "We haven't compared a gradient at Pt1, Pt2 and Pt3 with measurement, so the known error doesn't cover it."]}, "run_times": {"this_property": ["Our DFT code, r²SCAN+rVV10 single point with electric field gradients (18 atoms, 432 k-points): 2.2 min on 16 vCPUs (Intel Xeon).", "Our DFT code, r²SCAN+rVV10 single point with electric field gradients on a coarser k-mesh as a check (18 atoms, 196 k-points): 82 s on 4 vCPUs (Intel Xeon).", "Our DFT code, r²SCAN+rVV10 single point (18 atoms, 196 k-points): 25 s on 16 vCPUs (AMD EPYC).", "Together these used 47 vCPU-minutes."]}}